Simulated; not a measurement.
{"formula": "TlPmMgBr6", "space_group": "P-31c", "property": "refractive index and optical absorption", "method": {"name": "r²SCAN+rVV10 by independent particles, moved to HSE06's gap, without excitons, local fields, phonons or spin–orbit coupling", "program": "our DFT code", "known_error": "We have no test with 4f electrons held in the core, and in our tests on 54 other crystals with direct gaps over 1.2 eV, it missed the refractive index measured below the gap by 3% on average."}, "notes": ["If p, d or f levels of Tl form a band edge, spin–orbit coupling mixes them, which can brighten a weak or forbidden transition, though not one that parity forbids. The 4f electrons of Pm are held in the core, so every transition from or to them is missing, and the real crystal can absorb light below these onsets.", "The onsets rest on HSE06's gap, which is too narrow in such halides, and leave out excitons, which lower a real edge and so take back part of that error. In our tests on five, that gap lay from 1.5 eV under the measured edge of absorption to 0.3 above it.", "In our tests on five halides of Tl or Pb, HSE06's gap with the coupling was 0.4 to 1.0 eV narrower than the measured one.", "The remaining notes are on the crystal's structure and ground state.", "Pm is calculated as trivalent, with its 4f electrons held in the core, so their moment and levels are left out. Its PAW file is pslibrary's, regenerated with an added f projector that was set by agreement with VASP.", "The gap in r²SCAN+rVV10 is usually too narrow, but the 4f levels that are left out, above all Pr's and Tb's, can really lie inside a wide gap, and make the real one narrower still.", "The ground state's values with spin–orbit coupling are our DFT code's without it, plus the changes that VASP finds in r²SCAN, since our DFT code can't add it with our PAW files that hold 4f electrons in the core."], "caution": "Some of these results are doubtful; see the notes after them.", "structure": {"cell": {"a": 7.203, "c": 13.776}, "sites": [["Tl", "2b", 0, 0, 0], ["Pm", "2c", "1/3", "2/3", 0.25], ["Mg", "2d", "2/3", "1/3", 0.25], ["Br", "12i", 0.0199, 0.3829, 0.6342]], "relaxed_in": "r²SCAN+rVV10", "starting_structure": "a calculated one from the Alexandria database"}, "values": {"refractive_index_at_long_wavelengths": 1.9, "electronic_permittivity": 3.6, "refractive_index_at_589_nm": 1.95, "refractive_index_at_589_nm_by_polarisation": {"across c": 1.96, "along c": 1.94}, "birefringence_at_long_wavelengths": 0.016, "birefringence_at_589_nm": 0.016, "abbe_number": 23, "onset_of_direct_absorption_at_1_per_μm_eV": 4.68, "onset_above_band_gap_eV": 0.39, "onset_of_direct_absorption_at_10_per_μm_eV": 4.83, "direct_absorption_at_589_nm_per_μm": 0, "efficiency_of_an_ideal_solar_cell_0.5_μm_thick_by_direct_absorption_percent": 0.0}, "ground_state": {"method": "r²SCAN+rVV10", "program": "our DFT code", "energy_above_hull_meV_per_atom": 63, "magnetic_order_without_4f_moments": "none"}, "notes_on_the_results": {"notes": ["Every transition is moved up by 0.55 eV, which makes the least direct gap 4.29 eV, as in HSE06. That is also its band gap.", "The transition across r²SCAN+rVV10's least direct gap, at Γ, is weak: its Kane energy 2|p|²/m is 0.12 eV, as a mean over polarisations (0.00 across c and 0.36 along c). The first transition at that point whose mean Kane energy is 1 eV or more lies 0.90 eV higher.", "Direct absorption that is under 1 per μm, but can still matter in a thick piece, begins at the least direct gap of 4.29 eV.", "The polarisations' onsets lie close together: their spread, from where one reaches 1 per μm to where all do, is 0.08 eV.", "Up to 11 eV, the mean ε₂, smoothed by 0.1 eV, has peaks of 2.1 at 5.0 eV, 5.5 at 5.8 eV, 4.3 at 7.3 eV and 4.2 at 9.8 eV.", "Spin–orbit coupling, which is left out, narrows the least direct gap by an estimated 0.07 eV, and may move the onsets by as much."]}, "run_times": {"this_property": ["Our DFT code, HSE06 single point with band energies (18 atoms, 12 k-points, bands at 4 k-points): 2.0 min on 16 vCPUs (AMD EPYC).", "Our DFT code, r²SCAN+rVV10 single point with independent-particle optics (18 atoms, 32 k-points, 192 bands, k·p interpolation between the k-points): 2.3 min on 4 vCPUs (Intel Xeon).", "Our DFT code, r²SCAN+rVV10 single point with independent-particle optics (18 atoms, 32 k-points, 1 k-point for the optics, 60 empty bands): 86 s on 4 vCPUs (Intel Xeon).", "Together these used 46 vCPU-minutes."]}}